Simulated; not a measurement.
{"formula": "TiIrO4", "space_group": "Pc", "property": "electric field gradients and quadrupole couplings", "method": {"name": "r²SCAN", "program": "dft", "known_error": "These runs use the DFT code's usual PAW data, as the ground state did."}, "notes": ["The gradients are for atoms at rest. Vzz is the tensor's principal value of largest size. A coupling is the size of eQVzz/h, for the isotope's tabulated quadrupole moment Q (Stone, IAEA, INDC(NDS)-0833, 2021). A site's number counts its element's sites in the structure's order.", "Spin–orbit coupling is left out, which can move the gradients at and beside Ir. In our tests it moved some heavy elements' by next to nothing, and Bi's in Bi₂Se₃ by over half.", "The gradient at Ir depends on how its open d shell is filled, which spin–orbit coupling, left out here, can change. In our tests on four salts of Fe with nearly degenerate d orbitals, the splittings were mostly 1.6 to 3 times too large.", "The remaining notes are on the crystal's structure and ground state.", "The magnetic orders were compared without spin–orbit coupling, which is strong on Ir, and can change which is lowest.", "r²SCAN can choose the wrong magnetic order, or give one to a crystal that really has none."], "caution": "Some of these results are doubtful; see the notes after them.", "values": {"sites": {"Ti1": {"Vzz_1e21_V_per_m2": -1.38, "asymmetry": 0.29, "isotope": "49Ti", "quadrupole_coupling_size_MHz": 8.24, "highest_NQR_line_MHz": 1.75}, "Ti2": {"Vzz_1e21_V_per_m2": 0.89, "asymmetry": 0.88, "isotope": "49Ti", "quadrupole_coupling_size_MHz": 5.3, "highest_NQR_line_MHz": 1.04}, "Ir1": {"Vzz_1e21_V_per_m2": 18.1, "asymmetry": 0.84, "isotope": "191Ir", "quadrupole_coupling_size_MHz": 357, "highest_NQR_line_MHz": 198}, "Ir2": {"Vzz_1e21_V_per_m2": -14.3, "asymmetry": 0.16, "Vzz_axis": "at 89° to its shortest bond (to O)", "isotope": "191Ir", "quadrupole_coupling_size_MHz": 283, "highest_NQR_line_MHz": 142}, "O1": {"Vzz_1e21_V_per_m2": 9.04, "asymmetry": 0.66, "isotope": "17O", "quadrupole_coupling_size_MHz": 5.6, "highest_NQR_line_MHz": 1.56}, "O2": {"Vzz_1e21_V_per_m2": 7.89, "asymmetry": 0.31, "isotope": "17O", "quadrupole_coupling_size_MHz": 4.88, "highest_NQR_line_MHz": 1.44}, "O3": {"Vzz_1e21_V_per_m2": 8.78, "asymmetry": 0.65, "isotope": "17O", "quadrupole_coupling_size_MHz": 5.43, "highest_NQR_line_MHz": 1.52}, "O4": {"Vzz_1e21_V_per_m2": 7.88, "asymmetry": 0.29, "isotope": "17O", "quadrupole_coupling_size_MHz": 4.88, "highest_NQR_line_MHz": 1.44}, "O5": {"Vzz_1e21_V_per_m2": 8.3, "asymmetry": 0.45, "isotope": "17O", "quadrupole_coupling_size_MHz": 5.14, "highest_NQR_line_MHz": 1.49}, "O6": {"Vzz_1e21_V_per_m2": 7.85, "asymmetry": 0.39, "isotope": "17O", "quadrupole_coupling_size_MHz": 4.86, "highest_NQR_line_MHz": 1.42}, "O7": {"Vzz_1e21_V_per_m2": 8.64, "asymmetry": 0.56, "isotope": "17O", "quadrupole_coupling_size_MHz": 5.35, "highest_NQR_line_MHz": 1.52}, "O8": {"Vzz_1e21_V_per_m2": 7.74, "asymmetry": 0.37, "isotope": "17O", "quadrupole_coupling_size_MHz": 4.79, "highest_NQR_line_MHz": 1.4}}}, "structure": {"cell": {"a": 5.492, "b": 9.224, "c": 5.503, "beta": 114.04}, "sites": [["Ti", "2a", 0, 0.1213, 0], ["Ti", "2a", 0.4773, 0.3708, 0.9505], ["Ir", "2a", 0.4986, 0.1271, 0.4768], ["Ir", "2a", 0.9937, 0.3777, 0.489], ["O", "2a", 0.1372, 0.2279, 0.3287], ["O", "2a", 0.1508, 0.2734, 0.8436], ["O", "2a", 0.3421, 0.0236, 0.1188], ["O", "2a", 0.3526, 0.4781, 0.635], ["O", "2a", 0.6418, 0.2778, 0.3243], ["O", "2a", 0.6551, 0.2225, 0.8342], ["O", "2a", 0.8366, 0.4731, 0.1329], ["O", "2a", 0.8519, 0.0282, 0.6423]], "relaxed_in": "r²SCAN", "starting_structure": "a calculated one from the Alexandria database"}, "ground_state": {"method": "r²SCAN", "program": "dft", "energy_above_hull_meV_per_atom": 67, "magnetic_order": "antiferromagnetic", "kind_of_order_is_decided_in_this_method": false}, "notes_on_the_results": {"notes": ["By Löwdin's projections in the DFT code, Ir1's d orbitals hold 6.99 electrons, and dxy + dx²−y² − (dxz + dyz)/2 − dz² is +0.01, with z along the axis of Vzz; Ir2's d orbitals hold 6.99 electrons, and dxy + dx²−y² − (dxz + dyz)/2 − dz² is −0.18, with z along the axis of Vzz. These counts move charge from anions to cations, so they compare only between sites with like neighbours, and to about 0.03 electron. A positive imbalance makes Vzz more positive, but uneven p orbitals, which aren't counted, often outweigh it.", "The gradient at Ir1 and Ir2 is less sure than the known error says.", "The gradients are those of the magnetic state, whose order, uneven filling of the orbitals or slight distortion can give a site a gradient or an asymmetry that the structure's symmetry forbids. Where it makes a site's atoms differ, the largest is given. Vzz runs from +15.5 to +18.1 at Ir1, from −14.3 to −12.6 at Ir2, from −0.60 to +0.89 at Ti2, from +8.46 to +8.78 at O3 and from +7.52 to +7.88 at O4. An NQR line leaves out the hyperfine field of that order, which would split it.", "Where the asymmetry is near 1, Vzz's sign and axis say little.", "The remaining notes are on the crystal's structure and ground state.", "The crystal's relaxation began in space group I4_1md with 12 atoms in the primitive cell, and didn't keep that symmetry.", "Against the structure on which the magnetic orders were first compared, the lowest one's relaxation shifts atoms by up to 0.14 Å.", "Without a U, the gap in r²SCAN of a compound with moments on an open d shell can be several times too narrow.", "We don't give the band gap with spin–orbit coupling, which is in doubt."]}, "run_times": {"this_property": ["r²SCAN single point with electric field gradients (48 atoms, 192 k-points, spin-polarised): 9.8 min on 16 vCPUs (Intel Xeon).", "r²SCAN single point (48 atoms, 192 k-points, spin-polarised): 21 min on 16 vCPUs (AMD EPYC).", "Together these used 8.3 vCPU-hours."]}}